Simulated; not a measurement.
{"formula": "V4AuC2As", "space_group": "P-6m2", "property": "magnetic moments under pressure", "method": {"name": "r²SCAN, from cells of slightly less and more volume with the shape and atoms relaxed, at 0 K", "program": "dft", "known_error": "In our tests of r²SCAN on three strongly magnetic metals, the net moment's fall with pressure was within 12% of the measured one in two of them, but three times too small in YFe₂, and in 29 crystals whose d ln m/d ln V was 1 or more, another meta-GGA found no magnetic order in half, and typically differed by a factor of two in the rest."}, "notes": ["The values leave out spin–orbit coupling."], "caution": "The crystal's structure or ground state is in some doubt; see the notes after the results.", "values": {"log_moment_slope_with_log_volume": 7.91, "hydrostatic_bulk_modulus_GPa": 202}, "structure": {"cell": {"a": 3.033, "c": 12.174}, "sites": [["V", "2g", 0, 0, 0.3519], ["V", "2h", "1/3", "2/3", 0.1806], ["Au", "1a", 0, 0, 0], ["C", "2i", "2/3", "1/3", 0.2624], ["As", "1d", "1/3", "2/3", 0.5]], "relaxed_in": "r²SCAN", "starting_structure": "a calculated one from the Open Quantum Materials Database"}, "ground_state": {"method": "r²SCAN", "program": "dft", "energy_above_hull_meV_per_atom": 52, "magnetic_order": "ferromagnetic", "kind_of_order_is_decided_in_this_method": false}, "notes_on_the_results": {"notes": ["With 2% less and more volume (steps of 0.02 in ln V), and the shape and atoms relaxed, in the same magnetic order, the pressure changes by +4.24 and −3.85 GPa, which is a bulk modulus of 202 GPa. Each 1% of volume changes a by 0.35% and c by 0.29%.", "The integral of the spin density's size, which is 0.10 μB per atom, changes by −16.41% when squeezed and by +15.22% when stretched, so d ln m/d ln V is 7.91. The net moment changes by −0.085 and +0.063 μB per formula unit.", "The remaining notes are on the crystal's structure and ground state.", "The magnetic order is undecided, since the lowest states are too close to rank with confidence. DFT often gives a metal weak moments that the real one lacks, so this one's may not be real."]}, "run_times": {"this_property": ["r²SCAN relaxation in a fixed cell, 7 runs (8 atoms, 1,024 k-points, spin-polarised): from 13 s (3 steps) to 50 s (4 steps) on 16 vCPUs, summing to 2.9 min."]}}